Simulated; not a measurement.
{"formula": "Sc2CuIn", "space_group": "P4/mmm", "property": "optical response and colour of a metal", "method": {"name": "r²SCAN", "program": "dft", "known_error": "In our tests on 21 metals, its reflectance near 633 nm missed the measured one by 4 percentage points in the median, but by 19 to 28 in copper, TiN and AuAl₂, and in an earlier test by 38 in VN."}, "notes": ["The spectrum is that of independent particles, without local fields or spin–orbit coupling. The free electrons' damping isn't calculated, but taken as 0.1 eV. The transitions between bands are smeared by 0.1 eV, and their lifetimes, which would smooth peaks and dips, are left out.", "A reflectance is a flat surface's at normal incidence, and the colour is that of its mirror reflection in daylight. They and ε are means over polarisations. The film is free-standing and has that mean ε, and the sunlight is AM1.5G. The sphere is far smaller than the wavelength, and a value for a range is a mean over photon energy.", "r²SCAN puts the filled d bands of Cu too high, so any transitions from them begin too low, in a true metal by some tenths of an eV.", "The lowest plasmon is taken as the first energy at which ε₁ rises through zero with an ε₂ under 2, or under 5 if that zero is sharp. The strongest peak of energy loss can lie far higher. Over 8 eV ε₁ often grazes zero, so the plasmon can be many eV wide, and another zero could have counted. Its energy hasn't been tested against measurement."], "caution": "The crystal's structure or ground state is in some doubt; see the notes after the results.", "structure": {"cell": {"a": 3.319, "c": 7.14}, "sites": [["Sc", "2g", 0, 0, 0.2177], ["Cu", "1c", 0.5, 0.5, 0], ["In", "1d", 0.5, 0.5, 0.5]], "relaxed_in": "r²SCAN", "starting_structure": "a calculated one from the Alexandria database"}, "values": {"unscreened_plasma_energy_of_free_electrons_eV": 4.06, "least_unscreened_plasma_energy_over_polarisations_eV": 3.64, "polarisation_of_plasmon_and_onset": "across c", "lowest_plasmon_eV": 12.77, "interband_onset_eV": null, "reflectance_percent": {"450 nm": 44, "550 nm": 48, "633 nm": 49, "650 nm": 49}, "permittivity_at_633_nm": {"ε1": 2.3, "ε2": 17}, "interband_ε2": {"0.5 eV": 20, "0.75 eV": 11, "1 eV": 16, "1.25 eV": 18, "1.5 eV": 21, "2 eV": 17, "3 eV": 12, "5 eV": 10}, "colour_CIELAB": {"L*": 75, "a*": 1, "b*": 4, "C*": 4}, "sunlight_absorbed_by_an_opaque_piece_percent": 49, "daylight_through_a_10_nm_film_percent": 29, "width_of_hyperbolic_range_eV": 0.0, "absorption_of_a_small_sphere_in_water_um2_per_um3": {"400 to 700 nm": 17, "700 to 1350 nm": 6.6}, "mean_interband_ε2_from_800_to_2500_nm": 16}, "ground_state": {"method": "r²SCAN", "program": "dft", "energy_above_hull_meV_per_atom": 27, "magnetic_order": "none"}, "notes_on_the_results": {"notes": ["The free electrons' plasma energy is 4.06 eV (4.3 across c and 3.6 along c). The plasmon is given for light polarised across c, where the crystal conducts best. That polarisation's ε₁ first rises through zero at 1.07 eV, but with an ε₂ of 13 that is too damped to count as a plasmon. The lowest zero that is sharp, or has little loss, is the plasmon at 12.77 eV.", "Up to 8 eV, the mean ε₂ of the transitions between bands has a local peak of 21 at 1.5 eV. For light polarised across c, the ε₂ of the transitions between bands is already over 1 at 0.3 eV, the lowest energy that is looked at, so no onset is given. A clear window, in which it stays under 1 just above the plasmon, is looked for only where the plasmon lies under 5 eV.", "At 633 nm, by axis, ε is 3.7 + 17i across c and −0.49 + 18i along c. Depending on the polarisation, it reflects 47% across c and 52% along c, a contrast of 5 points.", "The absorption of a small sphere of it in water has no strong, clear peak between 0.5 and 5 eV, but rises to 50 μm² per μm³ by 5 eV. The sphere's plasmon needs ε₁ near −3.5 and a small ε₂.", "From 1.74 eV to 2.26 eV, ε₁ is negative for one polarisation and positive for another, and that is the widest of several such stretches. But to count as hyperbolic it has to be larger in size than ε₂ in both, and no such range is 0.05 eV wide. Within that stretch it comes nearest at 1.92 eV, where ε is 3.6 + 16i across c and −0.56 + 18i along c.", "The remaining notes are on the crystal's structure and ground state.", "Learned potentials relaxed some other structures of this formula and put them higher, and DFT didn't calculate them, so one may still be lower."]}, "run_times": {"this_property": ["r²SCAN single point with independent-particle optics (4 atoms, 726 k-points, 363-point k-mesh for the optics, 62 bands, k·p interpolation between the k-points): 32 s on 4 vCPUs (AMD EPYC)."]}}